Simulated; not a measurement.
{"formula": "CuMg3O4", "space_group": "Pm-3m", "property": "electric field gradients and quadrupole couplings", "method": {"name": "r²SCAN", "program": "dft", "known_error": "In our tests on 74 crystals, none a known magnet or with a U, 83 quadrupole couplings lay typically 10% from the measured ones, but small ones can be far off, and in four salts with nearly degenerate d orbitals Fe's Mössbauer splittings were mostly 1.6 to 3 times too large."}, "notes": ["The gradients are for atoms at rest. Vzz is the tensor's principal value of largest size. A coupling is the size of eQVzz/h, for the isotope's tabulated quadrupole moment Q (Stone, IAEA, INDC(NDS)-0833, 2021). A site's number counts its element's sites in the structure's order.", "The remaining notes are on the crystal's structure and ground state.", "Without a U, r²SCAN can turn an insulating oxide or halide with moments into a metal.", "r²SCAN can give a metal moments that are too large, or that the real one lacks, and can choose the wrong order."], "caution": "Some of these results are doubtful; see the notes after them.", "values": {"sites": {"Cu": {"Vzz_1e21_V_per_m2": 1.44, "asymmetry": 0.0, "isotope": "63Cu", "quadrupole_coupling_size_MHz": 7.67, "highest_NQR_line_MHz": 3.84}, "Mg": {"Vzz_1e21_V_per_m2": -0.13, "asymmetry": 0.24, "Vzz_axis": "along ⟨100⟩ (towards a neighbouring O)", "isotope": "25Mg", "quadrupole_coupling_size_MHz": 0.636, "highest_NQR_line_MHz": 0.189}, "O1": {"Vzz_1e21_V_per_m2": -0.02}, "O2": {"Vzz_1e21_V_per_m2": 7.54, "asymmetry": 0.0, "isotope": "17O", "quadrupole_coupling_size_MHz": 4.67, "highest_NQR_line_MHz": 1.4}}}, "structure": {"cell": {"a": 4.199}, "sites": [["Cu", "1a", 0, 0, 0], ["Mg", "3c", 0, 0.5, 0.5], ["O", "1b", 0.5, 0.5, 0.5], ["O", "3d", 0.5, 0, 0]], "relaxed_in": "r²SCAN", "starting_structure": "a calculated one from the Materials Project"}, "ground_state": {"method": "r²SCAN", "program": "dft", "energy_above_hull_meV_per_atom": 30, "magnetic_order": "antiferromagnetic"}, "notes_on_the_results": {"notes": ["At Cu, O1 and O2, a coarser mesh of k-points may change the gradient by up to a quarter, or by 0.04 × 10²¹ V/m² where it is small.", "At O1 the asymmetry comes out as 0.00, and 17O's coupling and highest NQR line as 0.011 and 0.003 MHz. Only Vzz is given as a value, and it shows only that the gradient is near zero, since in a metal so small a one may be mostly the k-mesh's noise.", "The gradients are those of the magnetic state, whose order, uneven filling of the orbitals or slight distortion can give a site a gradient or an asymmetry that the structure's symmetry forbids. Where it makes a site's atoms differ, the largest is given. Vzz runs from −0.132 to −0.121 at Mg and from +7.22 to +7.54 at O2. An NQR line leaves out the hyperfine field of that order, which would split it."]}, "run_times": {"this_property": ["r²SCAN single point with electric field gradients, 2 runs (16 atoms, spin-polarised): 17 s (1,210 k-points) and 18 s (576 k-points) on 16 vCPUs."]}}